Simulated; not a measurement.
{"formula": "AuAlTe2", "space_group": "P-1", "property": "band gap", "method": {"name": "HSE06, without phonons or spin–orbit coupling, but for the values that name the coupling", "program": "dft", "known_error": "In our tests on 150 semiconductors to which it gave 1 to 4 eV, HSE06 missed the measured gap by 0.3 eV on average, and was up to about 1 eV too narrow in ionic ones."}, "notes": ["The change that spin–orbit coupling makes to the gap is from HSE06 made self-consistent with it.", "In our tests on 16 gaps under 4 eV, HSE06 with the coupling was 0.2 eV narrower than measured on average, and it can be 1 eV narrower in an ionic crystal.", "Coordinates of k are in the reciprocal axes of the conventional cell."], "values": {"band_gap_eV": 1.72, "gap_type": "direct", "valence_top_at": "Γ", "conduction_bottom_at": "Γ", "least_direct_gap_eV": 1.72, "band_gap_with_spin_orbit_eV": 1.53, "gap_type_with_spin_orbit": "indirect, but nearly direct", "least_direct_gap_with_spin_orbit_eV": 1.54}, "structure": {"cell": {"a": 5.397, "b": 6.569, "c": 6.543, "alpha": 86.3, "beta": 88.56, "gamma": 89.97}, "sites": [["Au", "2i", 0.0019, 0.2695, 0.4997], ["Al", "2i", 0.5, 0.2484, 0.4999], ["Te", "2i", 0.2717, 0.0163, 0.2367], ["Te", "2i", 0.2868, 0.4828, 0.7766]], "relaxed_in": "r²SCAN+rVV10", "starting_structure": "a calculated one from the Alexandria database"}, "ground_state": {"method": "r²SCAN+rVV10", "program": "dft", "energy_above_hull_meV_per_atom": 68, "band_gap_eV": 1.19, "band_gap_with_spin_orbit_eV": 1.06, "magnetic_order": "none"}, "notes_on_the_results": {"notes": ["The conduction bands are as low at the zone-boundary point k = (0.5, 0.5, 0.5), to within 0.01 eV.", "The remaining notes are on the crystal's structure and ground state.", "Another structure of this formula, one from OQMD in space group Ibam, lies 61 meV per atom below the crystal."]}, "run_times": {"this_property": ["HSE06 single point with band energies (8 atoms, 64 k-points, bands at 4 k-points): 30 s on 16 vCPUs (Intel Xeon).", "HSE06 single point (8 atoms, 16 k-points): 12 s on 16 vCPUs (Intel Xeon).", "HSE06+SOC single point (8 atoms, 16 k-points): 66 s on 16 vCPUs (Intel Xeon).", "Together these used 29 vCPU-minutes."]}}